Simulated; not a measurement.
{"formula": "LiTl2CuTe2", "space_group": "Ibam", "property": "effective masses", "method": {"name": "r²SCAN+rVV10 without spin–orbit coupling or phonons, as the bare bands' conductivity masses, averaged over each edge's carriers at 300 K", "program": "The DFT code and BoltzTraP2 26.3.1", "known_error": "Without spin–orbit coupling, masses in compounds of Tl, Pb, Bi, Po or At can be far off, and in our tests on two lead chalcogenides were about four times the measured ones or more."}, "notes": ["A carrier's mass is the harmonic mean over directions.", "The distance to the next band is the least at one k-point, among the states within 0.1 eV of the edge.", "Spin–orbit coupling on its heavy atoms can change the masses markedly.", "Coordinates of k are in the reciprocal axes of the conventional cell.", "The remaining notes are on the crystal's structure and ground state.", "r²SCAN+rVV10 puts Cu's and Ag's filled d levels too high, so such a compound's gap is typically 0.6 to 1.1 eV too narrow, and can close.", "With spin–orbit coupling a gap in r²SCAN+rVV10 is usually too narrow, so it needn't be nearer the real one than the gap without."], "caution": "Some of these results are doubtful; see the notes after them.", "values": {"electron_mass_mₑ": 0.23, "electron_masses_by_direction_mₑ": {"along b": 0.17, "along c": 0.21, "along a": 0.36}, "electron_density_of_states_mass_mₑ": 0.57, "effective_density_of_conduction_states_at_300_K_per_cm3": 1.1e+19, "conduction_bottom_at": "near k = (0, 0, 0.32)", "distance_to_the_next_conduction_band_eV": 0.94, "hole_mass_mₑ": 0.59, "hole_masses_by_direction_mₑ": {"along c": 0.34, "along a": 0.57, "along b": 2.5}, "hole_density_of_states_mass_mₑ": 3.9, "effective_density_of_valence_states_at_300_K_per_cm3": 1.9e+20, "valence_top_at": "near k = (0, 0, 0.32)", "distance_to_the_next_valence_band_eV": 0.16}, "structure": {"cell": {"a": 6.507, "b": 15.294, "c": 6.501}, "sites": [["Li", "4a", 0, 0, 0.25], ["Tl", "8j", 0.247, 0.3304, 0], ["Cu", "4b", 0.5, 0, 0.25], ["Te", "8j", 0.2365, 0.5973, 0]], "relaxed_in": "r²SCAN+rVV10", "starting_structure": "a calculated one from the Alexandria database"}, "ground_state": {"method": "r²SCAN+rVV10", "program": "dft", "energy_above_hull_meV_per_atom": 50, "magnetic_order": "none"}, "notes_on_the_results": {"notes": ["HSE06 puts the valence top near k = (0.39, 0, 0.38), so the holes' masses may differ from these."]}, "run_times": {"this_property": ["r²SCAN+rVV10 single point with band energies, 6 runs (12 atoms, 64 k-points): from 4 s (bands at 34 k-points) to 37 s (bands at 320 k-points) on 16 vCPUs, summing to 2.1 min.", "r²SCAN+rVV10 single point with band energies (12 atoms, 64 k-points, bands at 1 k-point): 10 s on 4 vCPUs (Intel Xeon).", "BoltzTraP2, band interpolation and Boltzmann transport (12 atoms, 5 bands, 716 irreducible k-points): 13 s on 4 vCPUs (Intel Xeon).", "Together these used 35 vCPU-minutes."]}}